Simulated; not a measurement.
{"material": "amorphous Sb₃₃Ge₂₇Te₄₀", "nominal_atomic_percent": {"Ge": 27.0, "Sb": 33.0, "Te": 40.0}, "how_its_cells_were_made": "A learned potential (a NEP) cooled 6 melts of about 100 atoms (starting temperature 1200 K) at 0.7 to 2.1 K/ps, under 0.3 GPa, and another, PET-MAD, annealed them. VASP, in r²SCAN+rVV10 without spin, then relaxed each glass's atoms and volume at 0 K. The melts were cooled under a load, which was chosen to bring six trial glasses near their measured densities. So fast a quench leaves more disorder than a real glass has, and the composition may really crystallise or unmix.", "cell": "Number 6 of 6. One cell's values scatter about the glass's.", "atoms_in_the_cell": {"Ge": 28, "Sb": 34, "Te": 41}, "structure": {"method": "A learned potential's quench, last relaxed in r²SCAN+rVV10 by our DFT code.", "cubic_cell_side_angstrom": 14.925, "positions_angstrom": {"Ge": [[6.71, 8.99, 4.12], [5.52, 0.17, 6.22], [9.57, 1.67, 7.12], [10.18, 10.64, 8.19], [13.93, 9.2, 4.61], [7.14, 10.84, 13.12], [12.76, 10.48, 10.73], [9.96, 11.62, 4.18], [13.03, 10.52, 6.55], [3.36, 0.48, 9.44], [13.33, 1.42, 14.69], [7.98, 7.34, 13.18], [5.09, 6.35, 6.22], [4.41, 6.93, 10.35], [9.16, 9.31, 4.5], [9.23, 2.27, 0.82], [1.15, 8.06, 10.54], [0.26, 12.83, 9.13], [1.24, 10.05, 3.68], [8.79, 8.99, 6.91], [14.21, 6.96, 13.16], [13.35, 0.58, 2.19], [9.12, 8.8, 11.49], [9.15, 6.71, 7.83], [8.77, 12.12, 9.72], [7.31, 14.12, 9.22], [0.97, 0.23, 8.68], [7.44, 1.43, 10.44]], "Sb": [[11.05, 11.74, 1.72], [5.66, 4.25, 2.6], [0.83, 14.5, 12.48], [12.07, 5.23, 0.79], [8.81, 8.53, 0.75], [12.91, 3.44, 7.89], [7.44, 12.5, 3.92], [5.96, 8.82, 1.32], [11.29, 0.58, 3.92], [1.71, 8.31, 7.4], [2.2, 6.45, 3.48], [1.03, 3.95, 11.23], [0.03, 10.05, 12.22], [1.6, 13.45, 0.12], [0.57, 3.44, 6.56], [14.37, 11.53, 0.06], [10.35, 6.75, 10.21], [6.23, 3.46, 13.59], [4.82, 13.13, 9.49], [3.28, 8.76, 4.9], [1.78, 12.06, 11.16], [4.35, 11.58, 2.3], [10.12, 7.28, 3.14], [8.48, 3.64, 5.55], [7.58, 0.06, 2.47], [3.31, 11.19, 14.51], [5.48, 3.36, 10.16], [0.81, 2.71, 13.97], [12.37, 8.85, 8.62], [5.11, 14.18, 1.09], [8.08, 14.38, 6.68], [10.88, 10.47, 12.65], [12.12, 0.95, 6.71], [11.15, 12.45, 6.42]], "Te": [[12.71, 12.94, 9.84], [10.68, 5.37, 6.1], [5.35, 12.9, 13.3], [14.52, 6.92, 5.79], [3.0, 5.86, 8.21], [3.69, 1.62, 11.75], [4.38, 2.23, 7.69], [11.54, 7.3, 13.93], [4.2, 6.36, 1.3], [7.1, 10.17, 10.4], [0.9, 0.67, 6.12], [7.96, 4.71, 0.57], [6.19, 9.3, 6.77], [0.54, 11.47, 6.93], [5.53, 8.47, 13.21], [12.65, 8.6, 2.43], [11.31, 3.05, 13.99], [4.32, 2.54, 0.52], [9.74, 2.38, 9.64], [8.18, 5.25, 11.46], [0.78, 1.62, 2.76], [7.22, 6.36, 4.15], [6.99, 5.02, 7.83], [13.54, 12.88, 2.69], [4.2, 12.89, 6.77], [3.42, 9.44, 9.85], [1.15, 9.35, 1.12], [10.45, 3.14, 3.15], [0.01, 5.12, 0.34], [2.46, 6.39, 12.32], [4.89, 0.91, 3.83], [13.51, 5.34, 11.16], [7.84, 11.26, 1.24], [2.09, 12.55, 3.66], [10.02, 14.22, 0.78], [14.09, 1.69, 9.92], [13.02, 14.17, 13.26], [3.57, 4.33, 4.73], [14.56, 3.87, 3.89], [9.57, 12.89, 12.06], [7.73, 1.1, 13.07]]}}, "density": {"method": "The volume that VASP's r²SCAN+rVV10 gave after the learned potential's quench.", "known_error": "It was about 4% under the measured density in 32 chalcogenide glasses and films.", "g_per_cm3": 5.7}, "thermal_conductivity": {"method": "Calculated by the harmonic theory of Allen and Feldman, in r²SCAN+rVV10 without spin, by our plane-wave PAW DFT code. That relaxed the cell's atoms again at its volume, to 0.003 eV/Å, and found its force constants by perturbation theory, at 300 eV and Γ. They were interpolated to 4×4×4 wavevectors. The long-ranged forces of the Born charges are left out in this cell, where the filled and empty levels at that k-point, which may be a defect's, lie within 0.5 eV, and the levels there are smeared by 0.05 eV. A mode's diffusivity sums its couplings to the others by the heat flux, and we gave that sum's delta function a Gaussian's standard deviation of 0.3 meV, which is four spacings of the lower half of the modes. The modes have Bose–Einstein statistics, and the structure is frozen at every temperature. Anharmonicity, the long free paths of sound waves, any electrons' heat and a film's interfaces are left out.", "known_error": "It usually reads low, and it failed its check on changes. For about 35 chalcogenide glasses and films at room temperature, it gave a median of about 0.75 of the measured value, and 0.6 to 1.15 for eight in ten. Most bulk selenides read about 0.7, as did Ge₂Sb₂Te₅, the best-measured film, while one laboratory's films and two Te-rich glasses mostly read high. It followed the changes among bulk Ge–Ga–Se glasses, but among like tellurides it did worse than assuming none. Other temperatures are unchecked, and many such glasses soften or crystallise below 600 K.", "at_300_k_w_per_m_k": 0.147, "along_x_y_and_z_at_300_k_w_per_m_k": [0.145, 0.137, 0.16], "by_temperature_w_per_m_k": {"100 K": 0.138, "150 K": 0.144, "200 K": 0.146, "250 K": 0.147, "300 K": 0.147, "400 K": 0.148, "500 K": 0.148, "600 K": 0.148}}, "notes_on_the_results": {"remarks": ["1 of the 6 melts showed Bragg peaks at first, and ended amorphous only when cooled again, faster."]}, "run_times": ["r²SCAN+rVV10 relaxation, perturbation theory and Allen–Feldman sums in our DFT code (103 atoms): 3,016 s on 16 vCPUs (AMD EPYC)."]}